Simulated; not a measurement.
{"material": "amorphous Si₃N₄", "defect": "Zr in place of Si", "method": "These results are calculated by density functional theory, in the hybrid HSE06 unless a key names another functional. The film is modelled by 6 periodic cells, with no surface, which were chosen from 32 for a low energy, a wide gap and few dangling bonds. First learned NEP potentials quenched them from the melt at about 20 K/ps and a chosen density, with springs against gas molecules, and the learned PET-MAD-S 1.6 annealed those. r²SCAN then aged each by keeping whichever of over 100 local disturbances lowered it, and r²SCAN+rVV10 relaxed it to zero stress. Plain r²SCAN then relaxed its atoms once more. Each site is a random Si atom of a cell. The film only relaxes about the defect, and isn't melted or annealed with it, so an impurity that was there during growth may be bonded otherwise. Our plane-wave PAW DFT code relaxed each charge at fixed volume and spin, first in r²SCAN (500 eV) from distorted starts and from the neighbouring charges' structures, and then in HSE06 (450 eV) from the best of those, at Γ. Spin–orbit coupling and zero-point motion are left out. Charged cells have Kumagai and Oba's correction, and vertical levels that of Gake et al., both in our own code, with the film's dielectric constants from perturbation theory in r²SCAN, at Γ in one to three of its cells.", "known_error": "In our tests, mostly on vacancies, H and main-group guests in oxides and nitrides, a site's thermodynamic level in HSE06 moved by 0.05 eV in VASP at the same structures (root mean square), by 0.2 in a cell four times as large, and by 0.2 with 60% more starts, which moved a mean of six sites by 0.1. Most hardly moved, and a few by 1 eV or more. Those starts moved HSE06's vertical levels by 0.4 eV, and formation energies in both HSE06 and r²SCAN by 0.2, apart from two sites in Si₃N₄. Where we compared them, HSE06's gaps of such cells lay from about 1.5 eV under measured ones (SiO₂ and AlN) to about 1 over (Nb₂O₅), so whether a level near an edge is in a real film's gap isn't settled.", "check_against_measurements": "We found no measured level of an identified defect in an amorphous nitride. In HSE06, eleven vertical levels in amorphous oxides were 0.9 eV from measured absorption, photoemission and detrapping energies (root mean square), which misses our bar of 0.6, though an absorption also has the attraction that these leave out. The error in a change was 1.2 eV, against 2.1 for predicting none. HSE06's thermodynamic levels in two silicate glasses failed against redox potentials in melts: under 80% of pairs were in order, and changes were worse than predicting none. A melt compensates each charge and these cells don't, and the errors follow the defect's charge, by about 1 eV for each unit.", "definitions": "A level is the Fermi level at which two relaxed charges are equal in energy, whatever barrier lies between them. A vertical level keeps the atoms of its first charge, and has no attraction between electron and hole. Each method's edges are its own highest filled and lowest empty levels of the same cell with nothing added. They can be tail states, and they and the film's own traps can lie on the miscoordinated atoms that a fast quench leaves. U is the level at which a charge gains an electron less that at which it loses one. It is given only at sites where every carrier is on or beside the defect, and the spin on the Zr changes in both steps with no bond between anions made or broken, so its mean needn't be the difference of the mean levels. A carrier counts as spread if under about half of it lies in a sphere of 15 atoms' volume. So small a cell can't hold a shallow, hydrogen-like state. A state with no unpaired electron is spin-restricted. Each method has its own state of each charge, which is the lowest that it found, except that one with a spread carrier has to be 0.7 eV lower to count, and one with a carrier trapped elsewhere 0.5 eV. Charges that weren't tried can be lower, as the film itself can trap further carriers. A bond is any contact within 0.45 Å of the covalent radii's sum that no third atom bridges at over 80°. Formation energies have the Fermi level at the method's own valence edge, and exchange atoms with ω-Zr and Si. They leave out what the glass itself gained, where undoing the defect shows a gain. If the Zr held all the change, its formal valence would be the charge plus 4. An atom's spin or share is that in its Voronoi cell.", "charges_tried": ["+1", "0", "−1"], "site": "3 of 6", "place_angstrom": [2.07, 6.41, 9.5], "bonds_of_the_Si_that_was_there_in_r2scan": "N at 1.69, N at 1.71, N at 1.74, N at 1.78 Å", "the_host_cells_atoms_by_number_of_bonds_in_r2scan": {"N": {"2": 2, "3": 58, "4": 4}, "Si": {"4": 46, "5": 2}}, "structure_before_relaxing_made_from_the_r2scan_host": {"lattice_angstrom": [[10.363, -0.041, -0.136], [-0.044, 10.863, -0.003], [-0.137, -0.004, 10.615]], "positions_angstrom": {"N1": [3.04, 2.51, 8.43], "N2": [-0.09, 9.05, 1.24], "N3": [1.96, 9.87, 6.26], "N4": [-0.07, 11.38, 4.75], "N5": [0.28, 3.41, 8.57], "N6": [6.81, 1.57, 6.49], "N7": [0.49, 6.35, 8.91], "N8": [5.92, 7.85, 3.99], "N9": [4.31, 0.57, 6.84], "N10": [3.05, 3.86, 4.14], "N11": [4.93, 1.54, 4.39], "N12": [10.06, 4.34, 0.41], "N13": [9.51, 6.53, 1.94], "N14": [2.11, 1.58, 4.83], "N15": [7.26, 5.48, 0.38], "N16": [8.99, 7.84, 4.51], "N17": [4.69, 0.67, 9.92], "N18": [4.78, 9.0, 10.05], "N19": [0.64, 0.8, 7.42], "N20": [9.69, 5.72, 6.24], "N21": [2.15, 7.24, 5.91], "N22": [6.83, 2.34, 9.8], "N23": [4.6, 6.34, 0.4], "N24": [0.63, 3.12, 2.92], "N25": [9.13, 1.8, 0.97], "N26": [2.05, 4.66, 6.71], "N27": [8.69, 7.51, 9.84], "N28": [7.23, 5.23, 6.66], "N29": [8.1, 3.93, 2.38], "N30": [4.66, 8.51, 6.81], "N31": [4.69, 3.41, 6.43], "N32": [3.4, 6.92, 8.5], "N33": [0.88, 5.75, 4.14], "N34": [4.54, 5.79, 5.53], "N35": [4.69, 3.61, 0.44], "N36": [1.81, 2.39, 0.62], "N37": [10.05, 8.76, 7.19], "N38": [7.55, 8.2, 1.79], "N39": [2.55, 10.18, 0.77], "N40": [6.65, 3.65, 4.76], "N41": [8.69, -0.62, 2.88], "N42": [6.31, 1.79, 1.8], "N43": [3.6, 1.41, 2.37], "N44": [8.1, 1.71, 3.92], "N45": [7.56, 7.81, 6.54], "N46": [8.73, 0.95, 8.56], "N47": [0.87, 8.62, 3.64], "N48": [9.04, 2.95, 6.47], "N49": [3.75, 7.38, 2.89], "N50": [0.96, 0.48, 2.42], "N51": [7.62, 5.99, 4.08], "N52": [3.59, 9.48, 4.52], "N53": [2.67, 10.45, 8.66], "N54": [5.63, 10.14, 2.57], "N55": [8.56, 5.0, 8.76], "N56": [6.17, 7.05, 8.76], "N57": [2.23, 7.42, 0.35], "N58": [7.39, 10.55, 0.2], "N59": [5.56, 5.2, 2.7], "N60": [2.22, 4.71, 9.71], "N61": [8.18, 10.38, 5.86], "N62": [0.71, 9.08, 9.41], "N63": [2.53, 4.99, 1.76], "N64": [6.62, 9.94, 8.14], "Si65": [9.86, 1.98, 7.73], "Si66": [3.51, 10.14, 10.1], "Si67": [7.54, 6.21, 9.46], "Si68": [3.42, 2.16, 3.93], "Si69": [7.61, 0.29, 7.33], "Si70": [-0.07, 7.1, 3.56], "Si71": [3.61, 1.02, 8.36], "Si72": [1.25, 0.56, 5.87], "Si73": [4.93, 6.43, 3.76], "Si74": [6.28, 8.32, 7.52], "Si75": [5.98, 10.22, 9.72], "Si76": [1.0, 5.84, 5.91], "Si77": [5.22, 0.94, 2.8], "Si78": [3.81, 9.92, 6.21], "Si79": [7.52, 7.58, 3.44], "Si80": [2.05, 8.69, 4.9], "Si81": [8.7, 0.21, 4.36], "Si82": [7.75, 2.52, 5.39], "Si83": [1.98, 3.71, 8.28], "Si84": [8.74, 4.54, 7.14], "Si85": [10.15, 4.77, 9.37], "Si86": [2.92, 3.82, 0.46], "Si87": [9.01, 7.86, 0.9], "Si88": [2.27, 0.89, 1.43], "Si89": [0.0, 9.91, 2.71], "Si90": [6.99, 4.6, 3.44], "Si91": [5.61, 5.08, 0.93], "Si92": [0.8, 1.6, 3.7], "Si93": [5.21, 1.77, 6.05], "Si94": [1.71, 4.5, 3.22], "Si95": [7.26, 9.9, 1.81], "Si96": [1.07, 9.98, 7.97], "Si97": [3.63, 7.11, 6.8], "Si98": [0.2, 2.86, 1.2], "Si99": [5.88, 4.57, 6.0], "Si100": [3.42, 4.32, 5.73], "Si101": [7.94, 2.22, 2.23], "Si102": [5.66, 2.2, 0.15], "Si103": [3.22, 6.58, 1.46], "Si104": [8.75, 5.05, 1.27], "Si105": [8.83, 8.81, 6.04], "Si106": [4.71, 7.31, 9.63], "Si107": [1.38, 8.93, 0.37], "Si108": [10.0, 7.84, 8.69], "Si109": [8.15, 6.4, 5.68], "Si110": [8.03, 1.26, 10.16], "Si111": [4.7, 8.87, 3.36], "Zr112": [2.07, 6.41, 9.5]}}, "gap_in_hse06_ev": 4.19, "gap_in_r2scan_ev": 3.3, "levels": [{"charges": "+1/0", "above_valence_edge_in_hse06_ev": 0.49, "below_conduction_edge_in_hse06_ev": 3.7, "above_valence_edge_in_r2scan_ev": -0.06, "notes_on_hse06": ["Here a carrier lies mainly on the film's atoms beyond the defect's first neighbours at charge +1, in a trap that the film has anyway or that the defect made."]}, {"charges": "0/−1", "above_valence_edge_in_hse06_ev": 3.56, "below_conduction_edge_in_hse06_ev": 0.63, "above_valence_edge_in_r2scan_ev": 2.89}], "vertical_levels": [{"from_charge": "0", "to_charge": "−1", "above_valence_edge_in_hse06_ev": 4.28, "below_conduction_edge_in_hse06_ev": -0.09, "notes_on_hse06": ["Here it lies within the conduction band."]}, {"from_charge": "−1", "to_charge": "0", "above_valence_edge_in_hse06_ev": 2.64, "below_conduction_edge_in_hse06_ev": 1.54}], "states_in_hse06": [{"charge": "+1", "unpaired_electrons": 1, "carriers": "some trapped elsewhere in the film", "lowest_of_the_charges_tried_at_fermi_levels": "below 0.49 eV", "formation_energy_in_r2scan_ev": 0.83, "correction_included_in_hse06_ev": 0.4, "bonds_of_the_added_Zr": "N at 1.98, N at 2.00, N at 2.01, N at 2.07, N at 2.56, N at 2.70 Å", "atoms_with_most_spin": [{"atom": "N22", "spin": 0.8, "from_the_added_atom_angstrom": 6.4, "bonds": "Si at 1.71, Si at 1.73 Å"}], "other_minima": [{"uncorrected_energy_over_this_in_hse06_ev": 0.3, "unpaired_electrons": 1}, {"uncorrected_energy_over_this_in_hse06_ev": 0.79, "unpaired_electrons": 1}], "unpaired_electrons_tried_in_either_method": [1], "starts": {"HSE06": 3, "r²SCAN": 9}, "largest_force_ev_per_angstrom": 0.035, "relaxed_positions_of_atoms_that_moved_over_0.15_angstrom": {"N7": [0.31, 6.25, 8.81], "N22": [6.91, 2.4, 9.98], "N32": [3.7, 6.83, 8.33], "N57": [2.15, 7.56, 0.75], "N62": [0.9, 8.85, 9.39], "Si97": [3.77, 7.1, 6.67], "Zr112": [2.11, 6.59, 9.53]}}, {"charge": "0", "unpaired_electrons": 0, "lowest_of_the_charges_tried_at_fermi_levels": "above 0.49 eV and below 3.56 eV", "formation_energy_in_r2scan_ev": 0.77, "bonds_of_the_added_Zr": "N at 1.98, N at 2.00, N at 2.01, N at 2.08, N at 2.58, N at 2.68 Å", "unpaired_electrons_tried_in_either_method": [0], "starts": {"HSE06": 1, "r²SCAN": 9}, "largest_force_ev_per_angstrom": 0.039, "relaxed_positions_of_atoms_that_moved_over_0.15_angstrom": {"N7": [0.32, 6.25, 8.81], "N32": [3.71, 6.82, 8.33], "N57": [2.15, 7.55, 0.75], "N62": [0.9, 8.84, 9.39], "Si97": [3.78, 7.1, 6.67], "Zr112": [2.12, 6.57, 9.54]}}, {"charge": "−1", "unpaired_electrons": 1, "carriers": "on or beside the defect", "lowest_of_the_charges_tried_at_fermi_levels": "above 3.56 eV", "formation_energy_in_r2scan_ev": 3.66, "correction_included_in_hse06_ev": 0.04, "bonds_of_the_added_Zr": "N at 2.02, N at 2.04, N at 2.09, N at 2.15, N at 2.52, N at 2.63 Å", "atoms_with_most_spin": [{"atom": "Zr112", "spin": 0.39}, {"atom": "Si106", "spin": 0.12, "from_the_added_atom_angstrom": 2.7, "bonds": "N at 1.72, N at 1.75, N at 1.75, N at 1.76 Å"}], "unpaired_electrons_tried_in_either_method": [1], "starts": {"HSE06": 1, "r²SCAN": 8}, "largest_force_ev_per_angstrom": 0.02, "relaxed_positions_of_atoms_that_moved_over_0.15_angstrom": {"N7": [0.35, 6.28, 8.76], "N32": [3.79, 6.66, 8.26], "N56": [6.29, 7.13, 8.81], "N57": [1.97, 7.46, 0.88], "N60": [2.04, 4.62, 9.74], "N62": [0.89, 8.86, 9.41], "Si97": [3.8, 7.06, 6.65], "Zr112": [2.18, 6.69, 9.51]}}]}